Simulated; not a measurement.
{"material": "amorphous Ta₀.₆Si₀.₄O₂.₃ on Si", "family": "amorphous insulators on silicon, germanium and other cubic channels", "design": {"channel": "Si", "host": "Ta", "guest": "Si", "share": 0.4, "nitrogen": 0}, "what": "one cell of amorphous Ta₀.₆Si₀.₄O₂.₃", "formula": "Ta18O69Si12", "method": "Quenched from the melt with the learned potential PET-MAD, which also gave the vibrations, and relaxed with its cell in r²SCAN (our DFT code). The gap with vibrations is from one snapshot, so its difference from the gap at rest is noisy. A gap is at Γ. It passes over one filled level for every 20 anions, and up to as many empty ones that are spread over fewer than ten atoms. The optical permittivity is from r²SCAN in VASP.", "check_against_measurements": {"summary": "This method failed its check, against internal photoemission from one group on 12 channels and photoemission from seven groups on silicon. Between channels, a change in the insulator's conduction edge over the channel's valence edge was 0.68 eV off (root mean square), where 0.5 was allowed and predicting no change gives 0.70. A change of insulator was 0.69 eV off for electrons, against 0.64, and 0.87 for holes, against 0.92. Without silica, both were about twice as far off as predicting no change. Against internal photoemission, the conduction edges of insulators other than silica lay 0.5 eV too low on silicon, on average, and 0.5 eV too high on germanium. Barriers for holes were 0.7 eV too high on average, and Al₂O₃'s and HfO₂'s on silicon 0.9 to 2.3 eV too high. Nine of the alloy channels weren't compared, SiGe among them. The channel's gap, which the barrier for electrons subtracts, is unchecked, as are the density, the permittivity and the bonds.", "properties": {}}, "caveats": ["By our own rule, a cell is partly crystallised if its cations' strongest Bragg peak is over half a perfect crystal's. Glassy ones have 0.15 to 0.4 of it, and some lie between.", "The hybrid's gaps of these glasses can miss those of real films by about 2 eV either way. Silica's is 9.9 eV against a measured 8.9 (Afanas'ev and Stesmans, 2000)."], "quench_ps": 14.1, "partly_crystallised": false, "density_g_cm3": 5.006, "optical_permittivity_zz": 3.123, "gap_ev": {"r2scan": 4.195, "hse06": 5.314, "dielectric_dependent_pbe0": 6.765, "dielectric_dependent_pbe0_with_vibrations": 6.264}, "cations": {"Si": {"anions_around": 4.0, "median_bond_angstrom": 1.616}, "Ta": {"anions_around": 5.222, "median_bond_angstrom": 1.939}}, "largest_force_left_ev_angstrom": 0.044, "structure_from_learned_potential": {"lattice_angstrom": [[11.533, 0.0, 0.0], [0.0, 11.533, 0.0], [0.0, 0.0, 11.533]], "sites_fractional": [["O", 0.0119, 0.1927, 0.9907], ["Ta", 0.7923, 0.774, 0.8881], ["O", 0.8842, 0.2184, 0.4982], ["O", 0.7257, 0.7291, 0.1935], ["Ta", 0.7619, 0.0732, 0.1822], ["O", 0.4666, 0.3647, 0.3476], ["O", 0.4412, 0.2231, 0.1523], ["Ta", 0.1157, 0.4477, 0.6561], ["O", 0.0509, 0.0028, 0.8538], ["O", 0.8359, 0.9877, 0.5844], ["Si", 0.3757, 0.928, 0.9709], ["O", 0.8375, 0.9317, 0.8621], ["O", 0.6994, 0.3823, 0.4208], ["O", 0.5305, 0.5593, 0.6768], ["O", 0.8583, 0.8006, 0.0361], ["Si", 0.4242, 0.4825, 0.2842], ["Si", 0.5605, 0.9023, 0.7909], ["Ta", 0.7195, 0.2213, 0.4485], ["O", 0.4236, 0.9135, 0.1], ["Ta", 0.4267, 0.3396, 0.0344], ["O", 0.59, 0.1837, 0.796], ["O", 0.0695, 0.3695, 0.1862], ["O", 0.3358, 0.1597, 0.4644], ["Si", 0.0164, 0.1784, 0.4715], ["O", 0.1489, 0.8473, 0.3072], ["O", 0.8112, 0.0764, 0.0274], ["O", 0.6742, 0.179, 0.5958], ["O", 0.4079, 0.2398, 0.9025], ["O", 0.2633, 0.0105, 0.9515], ["O", 0.6466, 0.9866, 0.7218], ["O", 0.0105, 0.0483, 0.407], ["O", 0.7793, 0.0893, 0.3548], ["Si", 0.8577, 0.7161, 0.1487], ["O", 0.7422, 0.236, 0.1773], ["O", 0.9476, 0.8037, 0.4591], ["O", 0.2938, 0.5157, 0.3208], ["O", 0.7609, 0.6142, 0.9408], ["O", 0.5176, 0.8228, 0.2866], ["O", 0.6357, 0.7956, 0.8436], ["O", 0.265, 0.2892, 0.2865], ["Ta", 0.1212, 0.2439, 0.1011], ["Si", 0.4914, 0.9432, 0.2174], ["Si", 0.8575, 0.5261, 0.9942], ["O", 0.8974, 0.7122, 0.7804], ["O", 0.4232, 0.4764, 0.9101], ["O", 0.1448, 0.7066, 0.5135], ["Ta", 0.1576, 0.8783, 0.9029], ["O", 0.1674, 0.4393, 0.5025], ["Ta", 0.8711, 0.9525, 0.4432], ["Ta", 0.2672, 0.0896, 0.5843], ["O", 0.4738, 0.8383, 0.6993], ["O", 0.4572, 0.3424, 0.7031], ["O", 0.4257, 0.4664, 0.1449], ["O", 0.5946, 0.3358, 0.0263], ["O", 0.8172, 0.1469, 0.7798], ["O", 0.9037, 0.9846, 0.2117], ["O", 0.2509, 0.3081, 0.0381], ["Ta", 0.5002, 0.7039, 0.608], ["Si", 0.0098, 0.6401, 0.8297], ["O", 0.3807, 0.7317, 0.5064], ["O", 0.2473, 0.4152, 0.7466], ["O", 0.0783, 0.5984, 0.7154], ["Si", 0.708, 0.3541, 0.1041], ["O", 0.0908, 0.8978, 0.0666], ["O", 0.5386, 0.5636, 0.3293], ["O", 0.0661, 0.5644, 0.3334], ["O", 0.5754, 0.1824, 0.3792], ["Si", 0.6901, 0.1203, 0.7224], ["O", 0.4193, 0.037, 0.2889], ["O", 0.485, 0.9647, 0.8893], ["O", 0.3706, 0.1298, 0.7052], ["O", 0.0667, 0.2788, 0.3916], ["O", 0.1343, 0.1006, 0.1894], ["O", 0.1764, 0.8444, 0.7389], ["Ta", 0.3974, 0.4867, 0.7568], ["O", 0.7434, 0.6006, 0.3745], ["Ta", 0.1574, 0.4096, 0.3356], ["O", 0.3106, 0.8084, 0.9311], ["Ta", 0.4177, 0.2069, 0.3147], ["O", 0.8951, 0.5851, 0.1169], ["O", 0.114, 0.1487, 0.5761], ["O", 0.9574, 0.7645, 0.2355], ["O", 0.0062, 0.3486, 0.685], ["O", 0.3261, 0.6423, 0.7005], ["Ta", 0.2489, 0.7675, 0.6149], ["Ta", 0.9111, 0.0768, 0.8943], ["Ta", 0.0652, 0.9543, 0.2094], ["Si", 0.4572, 0.221, 0.7756], ["O", 0.7397, 0.8711, 0.3754], ["Si", 0.6685, 0.4904, 0.3355], ["O", 0.2721, 0.9318, 0.5577], ["O", 0.6884, 0.4503, 0.2034], ["O", 0.6206, 0.9971, 0.1778], ["O", 0.6216, 0.7339, 0.5128], ["O", 0.0807, 0.7279, 0.9116], ["Ta", 0.057, 0.7218, 0.3683], ["O", 0.8136, 0.3954, 0.0203], ["Ta", 0.6527, 0.7434, 0.3425], ["O", 0.9665, 0.5275, 0.9038]]}, "structure_after_r2scan": {"lattice_angstrom": [[11.598, -0.084, -0.422], [-0.084, 11.261, 0.15], [-0.422, 0.15, 11.949]], "sites_fractional": [["O", 0.0217, 0.1886, 0.0185], ["Ta", 0.7906, 0.7819, 0.8886], ["O", 0.8963, 0.2203, 0.5106], ["O", 0.7319, 0.6963, 0.1924], ["Ta", 0.765, 0.0646, 0.1757], ["O", 0.4676, 0.3392, 0.3486], ["O", 0.4454, 0.2212, 0.1587], ["Ta", 0.1146, 0.4538, 0.6503], ["O", 0.0544, 0.0246, 0.8512], ["O", 0.7825, 0.0132, 0.5261], ["Si", 0.3704, 0.9245, 0.9516], ["O", 0.8534, 0.9362, 0.8682], ["O", 0.7069, 0.3506, 0.4158], ["O", 0.5094, 0.6076, 0.7025], ["O", 0.8453, 0.8005, 0.0413], ["Si", 0.4293, 0.4641, 0.2885], ["Si", 0.5658, 0.9245, 0.7897], ["Ta", 0.7329, 0.1906, 0.4709], ["O", 0.4315, 0.9006, 0.0739], ["Ta", 0.4178, 0.3409, 0.042], ["O", 0.6005, 0.2266, 0.8107], ["O", 0.0771, 0.3795, 0.1916], ["O", 0.3445, 0.1407, 0.4511], ["Si", 0.0245, 0.1805, 0.483], ["O", 0.15, 0.836, 0.3062], ["O", 0.8351, 0.0536, 0.0414], ["O", 0.6911, 0.2058, 0.6193], ["O", 0.4086, 0.2489, 0.9052], ["O", 0.2598, 0.0102, 0.9435], ["O", 0.6578, 0.0223, 0.7547], ["O", 0.01, 0.0432, 0.4409], ["O", 0.7922, 0.1048, 0.335], ["Si", 0.8567, 0.7018, 0.1418], ["O", 0.7255, 0.2205, 0.1448], ["O", 0.9396, 0.8011, 0.4426], ["O", 0.3074, 0.4986, 0.3361], ["O", 0.7556, 0.6153, 0.9359], ["O", 0.5218, 0.7938, 0.2567], ["O", 0.6336, 0.8145, 0.8525], ["O", 0.2528, 0.271, 0.2736], ["Ta", 0.1393, 0.2457, 0.1327], ["Si", 0.4987, 0.9218, 0.1934], ["Si", 0.8531, 0.522, 0.9833], ["O", 0.8728, 0.713, 0.7747], ["O", 0.403, 0.4927, 0.9284], ["O", 0.1334, 0.7068, 0.5191], ["Ta", 0.1441, 0.8816, 0.8929], ["O", 0.1706, 0.4335, 0.5056], ["Ta", 0.8664, 0.9547, 0.4179], ["Ta", 0.2873, 0.1046, 0.5851], ["O", 0.5096, 0.8736, 0.6719], ["O", 0.4584, 0.3819, 0.7246], ["O", 0.4137, 0.4621, 0.1542], ["O", 0.5815, 0.3612, 0.0315], ["O", 0.8256, 0.1766, 0.8129], ["O", 0.91, 0.9736, 0.237], ["O", 0.2483, 0.3039, 0.0423], ["Ta", 0.5071, 0.7298, 0.5961], ["Si", 0.988, 0.6369, 0.8166], ["O", 0.3626, 0.7392, 0.5295], ["O", 0.2433, 0.4274, 0.7512], ["O", 0.0496, 0.5956, 0.7073], ["Si", 0.7045, 0.3562, 0.0991], ["O", 0.0808, 0.8937, 0.0504], ["O", 0.5532, 0.5386, 0.3241], ["O", 0.0718, 0.5578, 0.3384], ["O", 0.5801, 0.1473, 0.3948], ["Si", 0.6978, 0.1597, 0.7486], ["O", 0.4295, 0.0109, 0.2668], ["O", 0.4674, 0.968, 0.8662], ["O", 0.3926, 0.1615, 0.699], ["O", 0.0655, 0.2718, 0.3885], ["O", 0.1319, 0.0782, 0.1993], ["O", 0.1432, 0.8543, 0.7317], ["Ta", 0.3848, 0.5155, 0.779], ["O", 0.7544, 0.5828, 0.3821], ["Ta", 0.1627, 0.4045, 0.3428], ["O", 0.2968, 0.8059, 0.9112], ["Ta", 0.4341, 0.1765, 0.316], ["O", 0.9043, 0.5773, 0.1017], ["O", 0.1375, 0.1648, 0.578], ["O", 0.9613, 0.7528, 0.227], ["O", 0.0188, 0.34, 0.677], ["O", 0.2921, 0.6585, 0.7241], ["Ta", 0.2294, 0.7772, 0.6286], ["Ta", 0.9266, 0.088, 0.9139], ["Ta", 0.0614, 0.9309, 0.1952], ["Si", 0.4644, 0.2522, 0.7871], ["O", 0.7361, 0.8628, 0.3481], ["Si", 0.6843, 0.4674, 0.3365], ["O", 0.2807, 0.9421, 0.5904], ["O", 0.7097, 0.4354, 0.2098], ["O", 0.6249, 0.9822, 0.1639], ["O", 0.6097, 0.7225, 0.4863], ["O", 0.0632, 0.7274, 0.8973], ["Ta", 0.0539, 0.7167, 0.3701], ["O", 0.8035, 0.3915, 0.0148], ["Ta", 0.6577, 0.7217, 0.3289], ["O", 0.9509, 0.5208, 0.8921]]}, "run_times": ["r²SCAN and HSE06 on the channel's crystal in our DFT code (8 atoms): 26 s on 16 vCPUs (Intel Xeon).", "melt, quench and vibrations of the glass with PET-MAD, 6 runs (99 atoms): 1,942 to 2,043 s each on 4 vCPUs (AMD EPYC).", "r²SCAN relaxation of the glass in our DFT code, 6 runs (99 atoms): 217 to 488 s each on 16 vCPUs (AMD EPYC, Intel Xeon).", "levels of the glass in our DFT code, once with HSE06 and twice with dielectric-dependent PBE0, 6 runs (99 atoms): 219 to 528 s each on 16 vCPUs (AMD EPYC, Intel Xeon).", "melt and quench of the insulator on the channel with PET-MAD, 10 runs (213 atoms): 507 to 1,088 s each on 16 vCPUs (AMD EPYC, Intel Xeon).", "r²SCAN relaxation of the stack in our DFT code, 10 runs (213 atoms): 96 to 219 s each on 16 vCPUs (AMD EPYC, Intel Xeon)."]}